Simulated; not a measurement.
{"material": "amorphous SiO₂/largely crystalline HfO₂ with an oxide layer of Zr, at 10.9×10¹⁴ cations/cm²", "family": "thinner and thicker dipole layers between amorphous silica and largely crystalline hafnia", "design": {"dopant": "Zr", "codopant": null, "share": 50, "cations": 12}, "added_cations_1e14_per_cm2": {"Zr": 10.88}, "method": "Learned potentials made this structure. NEP89 quenched the two films, and PET-MAD relaxed them, and then, with every mass set to 25 u, melted the middle of the stack at 5000 K, held it at 3200 K for 4.5 ps, cooled it to 1400 K in 9 ps and then to 100 K, and relaxed it. r²SCAN at 500 eV (PAW, Γ point, dipole correction) then relaxed it for up to 12 steps, towards 0.12 eV/Å. Atoms tagged 0 stayed where the potentials put them, and those tagged 2 moved as one body. The undoped stacks' and crystalline oxides' values were calculated beforehand in the DFT code, with the same PAW files. A threshold shift is the vacuum step of a blank, which is the same stack with a layer of HfO₂, less this stack's. The blank's layer has as many cations as this one. What HSE06 adds to the blank is taken from a blank with eight. No cell was tested for whether bonds still join the silica to the hafnia.", "check_against_measurements": "At this dose the method failed its check. With La, Al and Y, mean shifts from the blank were 0.37 V off, where predicting no shift gives 0.29, though the three came out in the measured order. From the stack with no layer, which wasn't the check's zero, they were 0.20 V off. The measured values were interpolated or scaled from other doses, and the other elements and quantities are unchecked at this one. No measured shift was compared for Zr.", "limits": "There is no silicon channel, gate metal or fixed charge, and the layer was put at the interface by hand. The potentials have no explicit long-range electrostatics. PET-MAD's energies favour large dipoles more than r²SCAN's do, so it probably exaggerates differences between layers. The slab's free faces can set its gap. The melt's height is fixed by an assumed volume for each oxide, which the added thickness mostly repeats.", "note": "This is one small glass. Its step scatters from glass to glass by 0.6 to 1.2 V, depending on the layer, so only the mean of many is a prediction. A state's shares are as the DFT code divides it among the atoms, and another division would give other shares.", "zero_of_the_shifts": "The blank only adds HfO₂ to HfO₂, which should shift nothing, yet its vacuum step lies 0.41 ± 0.05 V from that of the stack with no layer, for an unknown cause. So the zero of these shifts is unsure by about that much, and those from the blank were mostly more negative than the measured ones. This layer's mean shift is negative from the blank and positive from the stack with no layer, so the calculation doesn't show which way it moves a threshold.", "threshold_shift_of_all_cells_V": {"mean": -0.118, "standard_error": 0.066, "cells": 128, "mean_from_the_stack_with_no_layer": 0.292}, "r2SCAN": {"vacuum_step_hafnia_less_silica_eV": -0.861, "slab_gap_eV": 3.904, "highest_filled_state_shares": {"Si": 0.0, "O": 0.96, "Hf": 0.03, "Zr": 0.01}, "lowest_empty_state_shares": {"Si": 0.0, "O": 0.39, "Hf": 0.53, "Zr": 0.08}, "threshold_shift_V": -0.991, "largest_force_left_eV_per_angstrom": 0.089, "dopants": {"Zr": {"effective_coordination_number": 5.09, "oxygen_bond_angstrom": 2.069, "share_of_its_oxygens_on_Si": 0.33, "share_of_its_oxygens_on_Hf": 0.49}}, "Si_O_Si_bridges": 40, "oxygens_on_one_Si": 15, "O_O_bonds": 0}, "structure_from_the_learned_potentials": {"cell_angstrom": [10.5, 10.5, 31.0], "elements": "Si O O O O O O Si O Si O O Si O Si Si O O O O O O O Si O Si Si Si O Si O O Si O Si O O O Si Si O O O O O O Si Si O O O O O O Si Si O O O O O Si Si O O O O Si O Si O Si Hf O O Hf O O Hf Hf Hf O O Hf O O Hf O O O O O O Hf Hf O O Hf O O O O O O O O Hf O O Hf O O Hf Hf O O Hf O O O O O O Hf O Hf O O O Hf O O O Hf Hf Hf Hf O O O O O Hf Hf O Zr Zr Zr O O O Zr Zr Zr O O O Zr O O O O Zr O O O O O O Zr O Zr O O Zr O O O O Zr", "tags": "111010101010111010011001010101100011111010010110000111001101001101000001211112221112221121212212111211121112221221221211222121111212212121212222111111111111111111111111111111111111", "positions_angstrom": [[6.646, 2.585, 11.218], [3.809, 9.332, 11.191], [10.445, 8.106, 13.914], [4.388, 4.452, 6.35], [2.441, 7.01, 11.386], [7.135, 4.186, 6.283], [3.614, 2.619, 19.36], [8.097, 5.47, 6.659], [3.215, 4.441, 11.451], [2.338, 1.19, 6.095], [6.412, 1.438, 10.076], [5.652, 2.505, 7.728], [5.756, 6.31, 9.351], [7.42, 6.336, 10.086], [9.531, 6.829, 13.606], [0.326, 8.301, 8.72], [7.068, 8.645, 10.948], [5.387, 7.601, 8.328], [7.51, 8.94, 7.262], [3.092, 1.817, 12.603], [1.772, 9.483, 12.453], [2.685, 3.723, 8.063], [7.8, 0.941, 7.852], [10.476, 3.013, 10.578], [9.202, 10.196, 5.706], [2.703, 2.93, 11.535], [0.176, 9.542, 6.038], [2.23, 2.198, 18.554], [9.549, 5.746, 5.958], [8.982, 1.166, 12.337], [9.067, 6.989, 11.988], [5.148, 8.707, 6.066], [6.307, 1.23, 8.5], [0.181, 9.492, 7.652], [2.358, 8.627, 11.167], [4.83, 6.271, 10.631], [9.412, 8.118, 9.6], [3.966, 6.128, 13.303], [8.298, 4.855, 9.758], [5.132, 10.328, 6.323], [5.484, 3.128, 12.129], [1.743, 5.409, 6.123], [5.978, 4.854, 8.564], [8.169, 6.919, 14.455], [0.517, 6.892, 7.93], [3.134, 2.153, 10.126], [3.628, 5.966, 11.745], [0.481, 6.482, 6.356], [0.49, 7.967, 5.57], [2.345, 2.781, 5.637], [3.814, 0.568, 5.777], [5.699, 0.348, 12.269], [1.466, 8.731, 9.782], [9.713, 4.468, 10.414], [2.765, 4.144, 6.492], [6.256, 7.944, 6.998], [7.332, 3.741, 10.321], [3.3, 6.94, 18.94], [8.501, 5.274, 8.234], [4.685, 2.328, 16.876], [6.557, 0.323, 5.66], [7.849, 10.387, 6.591], [6.741, 9.624, 12.253], [8.273, 10.212, 12.384], [1.267, 0.123, 5.465], [0.714, 2.658, 9.211], [5.297, 0.058, 7.948], [2.272, 2.344, 8.808], [1.971, 1.234, 7.678], [5.749, 4.013, 7.174], [7.004, 6.656, 6.379], [8.344, 7.676, 10.734], [10.031, 2.23, 25.1], [4.827, 1.014, 21.478], [4.912, 7.197, 15.784], [7.009, 10.343, 18.268], [8.666, 2.108, 20.502], [3.634, 3.979, 25.526], [2.191, 7.478, 24.004], [4.782, 5.728, 25.092], [5.233, 6.976, 17.848], [5.458, 4.199, 14.786], [10.014, 7.236, 17.962], [10.03, 5.73, 25.108], [6.031, 5.728, 23.507], [6.073, 0.477, 25.474], [6.808, 2.038, 21.139], [4.779, 7.208, 21.426], [8.882, 7.481, 25.535], [6.404, 9.441, 20.127], [8.885, 0.486, 25.534], [1.314, 5.629, 19.883], [8.883, 3.978, 25.53], [4.78, 9.225, 25.098], [8.432, 9.192, 21.105], [0.781, 9.223, 23.523], [10.047, 7.921, 21.291], [10.219, 9.279, 17.84], [7.381, 0.305, 21.981], [0.824, 3.981, 25.472], [4.906, 4.707, 20.355], [2.416, 0.127, 14.754], [7.107, 3.939, 21.857], [3.309, 9.226, 23.71], [7.392, 7.607, 21.921], [3.294, 9.374, 20.555], [10.368, 2.05, 21.393], [8.561, 2.231, 23.71], [0.825, 0.48, 25.473], [7.447, 7.48, 24.001], [2.565, 0.754, 17.805], [3.633, 7.478, 25.525], [10.032, 9.229, 25.11], [10.463, 5.834, 21.369], [8.56, 9.232, 23.723], [3.305, 5.728, 23.709], [1.173, 9.235, 21.355], [0.788, 2.229, 23.517], [2.69, 4.04, 21.86], [2.013, 7.317, 21.868], [0.779, 5.733, 23.521], [3.312, 2.227, 23.716], [6.074, 3.985, 25.473], [3.294, 5.914, 20.84], [3.634, 0.476, 25.529], [5.092, 9.294, 21.52], [0.966, 9.639, 19.396], [1.998, 0.672, 21.932], [9.991, 10.485, 21.535], [7.448, 0.481, 24.006], [1.898, 3.119, 17.314], [8.559, 5.731, 23.72], [6.073, 7.474, 25.469], [1.412, 6.448, 17.942], [7.444, 3.981, 24.001], [3.212, 2.164, 21.314], [4.78, 2.228, 25.105], [7.096, 9.58, 16.457], [6.034, 2.234, 23.522], [1.718, 8.355, 17.371], [0.824, 7.48, 25.482], [6.034, 9.224, 23.516], [2.196, 3.978, 24.0], [2.197, 0.477, 24.002], [4.906, 9.052, 18.005], [3.98, 5.386, 15.171], [3.011, 9.36, 18.536], [6.758, 8.01, 15.283], [2.625, 3.631, 14.85], [10.306, 5.447, 13.997], [9.505, 1.75, 10.905], [3.083, 1.849, 15.751], [0.556, 9.96, 14.212], [6.567, 5.81, 21.186], [7.18, 6.872, 17.02], [6.53, 6.405, 19.278], [2.045, 5.779, 16.216], [3.724, 0.022, 12.932], [8.713, 0.901, 17.818], [1.092, 3.131, 11.722], [10.161, 1.046, 13.381], [1.296, 2.13, 19.903], [8.769, 2.63, 16.83], [7.519, 2.304, 15.41], [4.612, 5.105, 17.346], [6.286, 1.683, 19.189], [8.561, 9.213, 19.078], [6.219, 8.742, 13.49], [10.339, 2.596, 15.61], [8.397, 5.803, 18.221], [4.669, 1.17, 14.581], [0.68, 4.334, 15.443], [10.356, 9.974, 16.058], [9.918, 4.727, 17.16], [5.374, 3.453, 18.264], [10.244, 3.959, 21.821], [7.404, 3.958, 17.933], [7.705, 2.219, 12.502], [8.745, 5.71, 20.266], [6.056, 2.498, 14.075]]}, "structure_after_r2SCAN": {"cell_angstrom": [10.5, 10.5, 31.0], "elements": "Si O O O O O O Si O Si O O Si O Si Si O O O O O O O Si O Si Si Si O Si O O Si O Si O O O Si Si O O O O O O Si Si O O O O O O Si Si O O O O O Si Si O O O O Si O Si O Si Hf O O Hf O O Hf Hf Hf O O Hf O O Hf O O O O O O Hf Hf O O Hf O O O O O O O O Hf O O Hf O O Hf Hf O O Hf O O O O O O Hf O Hf O O O Hf O O O Hf Hf Hf Hf O O O O O Hf Hf O Zr Zr Zr O O O Zr Zr Zr O O O Zr O O O O Zr O O O O O O Zr O Zr O O Zr O O O O Zr", "tags": "111010101010111010011001010101100011111010010110000111001101001101000001211112221112221121212212111211121112221221221211222121111212212121212222111111111111111111111111111111111111", "positions_angstrom": [[6.658, 2.564, 11.2], [3.858, 9.264, 11.179], [10.608, 7.962, 13.78], [4.388, 4.452, 6.35], [2.443, 6.981, 11.362], [7.135, 4.186, 6.283], [3.61, 2.484, 19.283], [8.097, 5.47, 6.659], [3.202, 4.413, 11.389], [2.338, 1.19, 6.095], [6.413, 1.405, 10.077], [5.652, 2.505, 7.728], [5.759, 6.308, 9.346], [7.414, 6.32, 10.072], [9.6, 6.741, 13.54], [0.326, 8.301, 8.72], [7.064, 8.626, 10.88], [5.387, 7.601, 8.328], [7.51, 8.94, 7.262], [3.108, 1.805, 12.601], [1.78, 9.495, 12.358], [2.685, 3.723, 8.063], [7.8, 0.941, 7.852], [10.473, 2.996, 10.565], [9.202, 10.196, 5.706], [2.699, 2.904, 11.529], [0.176, 9.542, 6.038], [2.219, 2.102, 18.479], [9.549, 5.746, 5.958], [8.99, 1.117, 12.281], [9.049, 6.932, 11.952], [5.148, 8.707, 6.066], [6.307, 1.23, 8.5], [0.181, 9.492, 7.652], [2.389, 8.594, 11.123], [4.835, 6.248, 10.62], [9.423, 8.113, 9.598], [3.983, 6.055, 13.265], [8.295, 4.841, 9.753], [5.132, 10.328, 6.323], [5.49, 3.092, 12.11], [1.743, 5.409, 6.123], [5.978, 4.854, 8.564], [8.287, 6.907, 14.45], [0.517, 6.892, 7.93], [3.123, 2.116, 10.123], [3.627, 5.93, 11.714], [0.481, 6.482, 6.356], [0.49, 7.967, 5.57], [2.345, 2.781, 5.637], [3.814, 0.568, 5.777], [5.711, 0.307, 12.289], [1.503, 8.713, 9.742], [9.707, 4.45, 10.411], [2.765, 4.144, 6.492], [6.256, 7.944, 6.998], [7.33, 3.714, 10.289], [3.283, 6.849, 18.834], [8.501, 5.274, 8.234], [4.677, 2.25, 16.814], [6.557, 0.323, 5.66], [7.849, 10.387, 6.591], [6.74, 9.575, 12.205], [8.275, 10.165, 12.32], [1.267, 0.123, 5.465], [0.716, 2.673, 9.194], [5.297, 0.058, 7.948], [2.272, 2.344, 8.808], [1.971, 1.234, 7.678], [5.749, 4.013, 7.174], [7.004, 6.656, 6.379], [8.345, 7.656, 10.713], [10.038, 2.114, 25.0], [4.82, 0.89, 21.393], [4.934, 7.09, 15.71], [6.997, 10.254, 18.193], [8.658, 1.974, 20.41], [3.64, 3.863, 25.426], [2.198, 7.362, 23.905], [4.789, 5.611, 24.992], [5.234, 6.876, 17.762], [5.476, 4.098, 14.752], [10.005, 7.115, 17.9], [10.036, 5.613, 25.008], [6.038, 5.612, 23.408], [6.08, 0.361, 25.374], [6.804, 1.927, 21.056], [4.782, 7.082, 21.315], [8.888, 7.364, 25.435], [6.386, 9.33, 20.025], [8.892, 0.37, 25.434], [1.307, 5.505, 19.784], [8.889, 3.862, 25.43], [4.787, 9.109, 24.998], [8.442, 9.076, 21.02], [0.788, 9.107, 23.423], [10.051, 7.802, 21.195], [10.199, 9.146, 17.749], [7.375, 0.185, 21.881], [0.831, 3.865, 25.373], [4.897, 4.582, 20.237], [2.396, 0.039, 14.703], [7.091, 3.827, 21.763], [3.316, 9.11, 23.611], [7.387, 7.496, 21.823], [3.296, 9.264, 20.446], [10.355, 1.94, 21.304], [8.567, 2.114, 23.611], [0.832, 0.363, 25.373], [7.453, 7.364, 23.901], [2.536, 0.663, 17.709], [3.64, 7.361, 25.425], [10.039, 9.113, 25.01], [10.46, 5.705, 21.263], [8.566, 9.116, 23.624], [3.312, 5.612, 23.609], [1.176, 9.121, 21.255], [0.795, 2.112, 23.417], [2.683, 3.925, 21.762], [2.027, 7.202, 21.764], [0.786, 5.616, 23.421], [3.319, 2.11, 23.616], [6.081, 3.868, 25.373], [3.292, 5.803, 20.728], [3.641, 0.36, 25.429], [5.088, 9.181, 21.421], [0.957, 9.52, 19.3], [2.001, 0.545, 21.834], [9.992, 10.372, 21.452], [7.454, 0.364, 23.906], [1.905, 3.061, 17.264], [8.565, 5.615, 23.62], [6.08, 7.358, 25.369], [1.403, 6.337, 17.847], [7.451, 3.865, 23.901], [3.208, 2.041, 21.229], [4.787, 2.112, 25.005], [7.077, 9.503, 16.374], [6.041, 2.118, 23.422], [1.693, 8.249, 17.267], [0.83, 7.364, 25.383], [6.041, 9.108, 23.416], [2.202, 3.861, 23.9], [2.203, 0.36, 23.902], [4.89, 8.947, 17.917], [3.982, 5.276, 15.121], [2.995, 9.244, 18.431], [6.782, 7.926, 15.217], [2.628, 3.532, 14.791], [10.305, 5.313, 13.892], [9.51, 1.718, 10.855], [3.063, 1.756, 15.71], [0.555, 9.864, 14.14], [6.568, 5.698, 21.084], [7.184, 6.783, 16.942], [6.526, 6.28, 19.178], [2.033, 5.689, 16.118], [3.709, -0.015, 12.898], [8.704, 0.8, 17.729], [1.087, 3.095, 11.713], [10.174, 0.971, 13.313], [1.276, 2.018, 19.816], [8.79, 2.516, 16.735], [7.548, 2.164, 15.31], [4.594, 5.015, 17.274], [6.281, 1.584, 19.109], [8.557, 9.122, 18.996], [6.262, 8.632, 13.407], [10.398, 2.451, 15.557], [8.386, 5.687, 18.126], [4.654, 1.06, 14.56], [0.686, 4.221, 15.359], [10.274, 9.798, 15.941], [9.909, 4.621, 17.038], [5.372, 3.368, 18.207], [10.192, 3.844, 21.747], [7.402, 3.844, 17.812], [7.719, 2.174, 12.464], [8.739, 5.597, 20.175], [6.047, 2.389, 14.038]]}, "run_times": ["melt and quench of 2 cells with the learned potential PET-MAD, 64 runs (180 atoms): 3,702 to 5,894 s each on 4 vCPUs (AMD EPYC, Intel Xeon).", "r²SCAN relaxation, 128 runs (180 atoms): 91 to 1,520 s each on 16 vCPUs (AMD EPYC, Intel Xeon).", "HSE06 single point, 4 runs (180 atoms): 464 to 622 s each on 16 vCPUs (AMD EPYC)."]}